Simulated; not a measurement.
{"formula": "Pd7SnAs2", "space_group": "I4/mmm", "property": "relaxed structure and formation energy", "method": {"name": "r²SCAN", "program": "dft", "known_error": "On compounds other than oxides and halides in our tests, it missed measured formation enthalpies by 0.06 eV per atom and volumes by 1.6% on average. Its competing phases and elements may have used any of our builds. Put on one zero, their energies agreed within 0.13 meV per atom in nine of ten, but about one magnetic run in fifty ended in another state."}, "notes": ["A learned potential took the relaxation's first steps, and DFT finished it. No distortion of lower symmetry was looked for, except any that an order of spins or orbitals brings, so the crystal may be unstable against one.", "The values with spin–orbit coupling rest on a further run, with no atom moved. All the others leave it out.", "The hull is built from a list of measured and predicted phases of these elements, in the same method. Most of those were relaxed by a learned potential and then loosely by DFT, which in a few left the potential's cell as it was.", "In our tests the cohesive energies of 22 transition metals missed by 0.4 eV per atom on average, and a compound carries its elements' errors in proportion.", "The states at the Fermi level are averaged over about 0.1 eV.", "A label such as Pd1 counts that element's sites, in the structure's order.", "Our list of phases has no other structure of this formula, so none was compared.", "r²SCAN puts grey tin, the reference for Sn, about 0.1 eV per atom too far below white tin, the metal (against the real difference in Mehl et al., arXiv:2010.07168). So a metal's formation energy can be about 0.1 eV too high for each Sn atom, as our fit to measured intermetallics also finds, with a wide scatter. That changes its energy above the hull only where elemental Sn is a competing phase."], "structure": {"cell": {"a": 4.057, "c": 19.985}, "sites": [["Pd", "2a", 0, 0, 0], ["Pd", "4d", 0, 0.5, 0.25], ["Pd", "8g", 0, 0.5, 0.1], ["Sn", "2b", 0, 0, 0.5], ["As", "4e", 0, 0, 0.1727]], "relaxed_in": "r²SCAN", "before_relaxation": {"source": "a calculated one from the Alexandria database", "space_group": "I4/mmm", "cell": {"a": 4.059, "c": 20.528}, "sites": [["Pd", "2a", 0, 0, 0], ["Pd", "4d", 0, 0.5, 0.25], ["Pd", "8g", 0, 0.5, 0.1], ["Sn", "2b", 0, 0, 0.5], ["As", "4e", 0, 0, 0.1727]]}}, "values": {"formation_energy_eV_per_atom": -0.43, "energy_above_hull_meV_per_atom": 18, "cohesive_energy_eV_per_atom": 4.2, "band_gap_eV": 0.0, "states_at_fermi_level_per_eV_per_atom": 0.53, "unenhanced_sommerfeld_coefficient_mJ_per_K2_per_mol_of_atoms": 1.25, "density_g_per_cm3": 10.23, "volume_Å3_per_atom": 16.44, "magnetic_order": "none", "formation_energy_with_spin_orbit_eV_per_atom": -0.425, "band_gap_with_spin_orbit_eV": 0.0, "states_at_fermi_level_with_spin_orbit_per_eV_per_atom": 0.53, "dimensions_of_bonding": 3, "is_polar": false, "nearest_neighbours_Å": {"Pd–As": 2.5, "Pd–Pd": 2.85, "Pd–Sn": 2.85}, "neighbours": {"Pd1": "8 Pd at 2.85 Å and 4 Sn at 2.87 Å [cuboctahedron]", "Pd2": "4 As at 2.55 Å and 6 Pd (4 at 2.87 and 2 at 3.00 Å) [PdAs₄ tetrahedron, angles 105 to 112°]", "Pd3": "2 As at 2.50 Å (109° apart), 7 Pd (2 at 2.85, 4 at 2.87 and 1 at 3.00 Å) and 2 Sn at 2.85 Å", "Sn": "12 Pd (8 at 2.85 and 4 at 2.87 Å) [cuboctahedron]", "As": "8 Pd (4 at 2.50 and 4 at 2.55 Å) [AsPd₈ cube]"}, "lowest_mixture_of_other_formulas": [{"formula": "Pd5SnAs", "space_group": "P4/mmm", "share_of_atoms": 0.7, "formation_energy_eV_per_atom": -0.48, "structure_is_by_analogy": true}, {"formula": "Pd7As3", "space_group": "R-3", "share_of_atoms": 0.273, "formation_energy_eV_per_atom": -0.376, "structure_is_by_analogy": true}, {"formula": "PdAs2", "space_group": "Pa-3", "share_of_atoms": 0.027, "formation_energy_eV_per_atom": -0.345, "structure_is_from": "the Materials Project"}], "energy_above_that_mixture_meV_per_atom": 18}, "notes_on_the_results": {"notes": ["Through its 4 As, Pd2 shares edges with 6 Pd, and corners with 16 Pd (Pd–As–Pd 105 to 178°). Through its 2 As, Pd3 shares an edge with 1 Pd, and corners with 12 Pd (Pd–As–Pd 70 to 178°). That count leaves out Sn.", "The formation energy is relative to fcc Pd (ferromagnetic in r²SCAN, unlike the real metal; the moments lower that metal by about 10 meV per Pd atom), grey Sn and black As (not its usual form).", "The relaxed crystal is itself among the listed phases, one from Alexandria.", "No lower state came from starting with parallel or opposed spins."]}, "run_times": {"relaxation_and_ground_state": ["The learned potential PET-MAD, first guess at the structure, which DFT may not use (10 atoms): 15 s on 4 vCPUs (AMD EPYC).", "r²SCAN single point, 12 runs: from 10 s (10 atoms, 243 k-points, light settings) to 40 s (20 atoms, 100 k-points, spin-polarised, light settings) on 4 vCPUs (AMD EPYC), summing to 4.1 min.", "r²SCAN relaxation, 2 runs (10 atoms, 5 steps): 9 s (243 k-points) and 13 s (576 k-points) on 16 vCPUs (AMD EPYC).", "r²SCAN single point with band energies (10 atoms, 256 k-points, bands at 157 k-points): 9 s on 16 vCPUs (AMD EPYC).", "r²SCAN single point with density of states (10 atoms, 147 k-points, 1,176-point k-mesh for the density of states): 22 s on 4 vCPUs (AMD EPYC).", "r²SCAN+SOC single point with density of states (10 atoms, 147 k-points, 1,176-point k-mesh for the density of states): 24 s on 16 vCPUs (AMD EPYC).", "Together these used 34 vCPU-minutes."]}}